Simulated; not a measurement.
{"formula": "Ba2Sr3Ca", "space_group": "C2/c", "property": "Bader charges", "method": {"name": "r²SCAN, with Bader's analysis of the density", "program": "our DFT code", "known_error": "In our tests on over 100 crystals, our DFT code's and VASP's mean charges of an element differed by 0.01 e in the median, and by about 0.3 e at most, in perchlorates, where our DFT code's match a calculation with all the electrons."}, "notes": ["Sites are numbered by element in the order of the structure's list, and are given only where an element's atoms differ by 0.05 e or more.", "A Bader charge is not an oxidation state: in a salt it's usually smaller, and in an alloy it also counts how the atoms share the space.", "Our own script averages the atoms' charges, and gives any maximum of the density on a bond between two like atoms of a non-metal or metalloid to those atoms."], "caution": "Some of these results are doubtful; see the notes after them.", "values": {"mean_charges_e": null}, "structure": {"cell": {"a": 10.895, "b": 12.028, "c": 10.888, "beta": 100.63}, "sites": [["Ba", "8f", 0.1254, 0.2505, 0.1253], ["Sr", "4e", 0, 0.5901, 0.25], ["Sr", "8f", 0.2391, 0.0821, 0.5022], ["Ca", "4e", 0, 0.9162, 0.25]], "relaxed_in": "r²SCAN", "starting_structure": "a calculated one from the Alexandria database"}, "ground_state": {"method": "r²SCAN", "program": "our DFT code", "energy_above_hull_meV_per_atom": 36, "magnetic_order": "ferromagnetic", "kind_of_order_is_decided_in_this_method": false}, "notes_on_the_results": {"notes": ["A run for this analysis departs from the ground state's: a moment differs by 0.81 μB. So one of the two isn't converged, or they are in different states. For that reason its figures, which follow, don't count as the crystal's values.", "Bader charges, in e, as each element's mean: Ba +0.53, Sr −0.03 and Ca −0.98.", "Where an element's atoms differ, their charges by site are: Sr1 −0.09 and Sr2 +0.00.", "The atoms' regions have mean volumes, in Å³, of: Ba 49.8, Sr 59.0 and Ca 74.0.", "The remaining notes are on the crystal's structure and ground state.", "The magnetic order is undecided, since a rougher run with opposed spins, which are slight within the atomic spheres, ended near or below parallel spins and wasn't followed up. DFT often gives a metal weak moments that the real one lacks, so this one's may not be real."]}, "run_times": {"this_property": ["Our DFT code, r²SCAN single point with Bader charges (12 atoms, 128 k-points, spin-polarised): 11 min on 16 vCPUs (AMD EPYC)."]}}